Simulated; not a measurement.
{"formula": "RbLaHgCl6", "space_group": "P-31c", "property": "electric field gradients and quadrupole couplings", "method": {"name": "r²SCAN+rVV10", "program": "dft", "known_error": "These runs use's own PAW data, which differ from the ground state's."}, "notes": ["The gradients are for atoms at rest. Vzz is the tensor's principal value of largest size. A coupling is the size of eQVzz/h, for the isotope's tabulated quadrupole moment Q (Stone, IAEA, INDC(NDS)-0833, 2021).", "Spin–orbit coupling is left out, which can move the gradients at and beside Hg. In our tests it moved some heavy elements' by next to nothing, and Bi's in Bi₂Se₃ by over half.", "We haven't compared a gradient at Hg with measurement, so the known error doesn't cover it.", "The remaining notes are on the crystal's structure and ground state.", "The gap of a halide in r²SCAN+rVV10 is typically 25 to 35% too narrow, by our tests."], "structure": {"cell": {"a": 7.113, "c": 13.693}, "sites": [["Rb", "2b", 0, 0, 0], ["La", "2c", "1/3", "2/3", 0.25], ["Hg", "2d", "2/3", "1/3", 0.25], ["Cl", "12i", 0.0123, 0.3802, 0.6346]], "relaxed_in": "r²SCAN+rVV10", "starting_structure": "a calculated one from the Alexandria database"}, "values": {"sites": {"Rb": {"Vzz_1e21_V_per_m2": -0.025, "asymmetry": 0.0, "isotope": "87Rb", "quadrupole_coupling_size_MHz": 0.081, "highest_NQR_line_MHz": 0.04}, "La": {"Vzz_1e21_V_per_m2": 1.22, "asymmetry": 0.0, "isotope": "139La", "quadrupole_coupling_size_MHz": 6.06, "highest_NQR_line_MHz": 1.3}, "Hg": {"Vzz_1e21_V_per_m2": -1.59, "asymmetry": 0.0, "Vzz_axis": "along c", "isotope": "201Hg", "quadrupole_coupling_size_MHz": 14.9, "highest_NQR_line_MHz": 7.45}, "Cl": {"Vzz_1e21_V_per_m2": 6.95, "asymmetry": 0.58, "isotope": "35Cl", "quadrupole_coupling_size_MHz": 13.7, "highest_NQR_line_MHz": 7.23}}}, "ground_state": {"method": "r²SCAN+rVV10", "program": "dft", "energy_above_hull_meV_per_atom": 101, "magnetic_order": "none"}, "run_times": {"this_property": ["r²SCAN+rVV10 single point with electric field gradients (18 atoms, 75 k-points): 16 s on 4 vCPUs (AMD EPYC)."]}}